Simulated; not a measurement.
{"formula": "CsAgF5", "space_group": "Immm", "property": "a calculation that gave no result", "of": {"calculation": "magnetocrystalline anisotropy", "settings": {"functional": "r2SCAN", "self-consistent": false}}, "method": {"name": "magnetocrystalline anisotropy, for the crystal as relaxed in r²SCAN", "program": "dft"}, "notes": ["The remaining notes are on the crystal's structure and ground state.", "r²SCAN can choose the wrong magnetic order, or give one to a crystal that really has none."], "caution": "The crystal's structure or ground state is in some doubt; see the notes after the results.", "structure": {"cell": {"a": 4.214, "b": 6.814, "c": 8.708}, "sites": [["Cs", "2a", 0, 0, 0], ["Ag", "2c", 0.5, 0.5, 0], ["F", "2d", 0.5, 0, 0.5], ["F", "8l", 0, 0.2014, 0.3478]], "relaxed_in": "r²SCAN", "starting_structure": "a calculated one from the Alexandria database"}, "ground_state": {"method": "r²SCAN", "program": "dft", "energy_above_hull_meV_per_atom": 6, "magnetic_order": "antiferromagnetic"}, "notes_on_the_results": {"notes": ["The anisotropy is not settled, since second variation couldn't be solved, and self-consistent runs alone aren't made for an order of so low a symmetry. The finest k-mesh has 72 points, with a smearing of 0.05 eV.", "The remaining notes are on the crystal's structure and ground state.", "The crystal's relaxation began in space group C2/m with 7 atoms in the primitive cell, and ended within 0.03 Å of the higher symmetry of space group Immm.", "In r²SCAN, a gap as narrow as this crystal's is often half the real one, or less."]}, "run_times": {"this_calculation": ["r²SCAN single point with force-theorem magnetic anisotropy, stopped by an error (14 atoms, 72 k-points, spin-polarised): 68 s on 16 vCPUs (Intel Xeon).", "r²SCAN single point (14 atoms, 72 k-points, spin-polarised): 29 s on 16 vCPUs (Intel Xeon).", "pymatgen, Ewald sums of magnetic dipoles: 1 s on 4 vCPUs (AMD EPYC).", "Together these used 26 vCPU-minutes."]}}